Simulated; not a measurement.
{"formula": "Na2HfCl6", "space_group": "R-3", "property": "lattice thermal conductivity", "of": {"temperature_K": 600}, "method": {"name": "the phonons' Boltzmann equation with three-phonon, four-phonon and isotope scattering, and wave-like tunnelling between branches, on forces from r²SCAN+rVV10", "program": "The DFT code, phono3py 4.13 and FourPhonon 1.3, with our own scripts for the force constants", "known_error": "In our tests near 300 K, some in PBEsol, crystals that were too anharmonic for this method or had imaginary modes came out at 0.3 to 4 times the measured value."}, "notes": ["The crystal is taken as perfectly ordered, and any mixing of its elements on one kind of site, as in a solid solution, would usually lower the conductivity, and greatly if their masses differ widely.", "Wavevectors q are in the reciprocal axes of the conventional cell.", "The values leave out spin–orbit coupling.", "The remaining notes are on the crystal's structure and ground state.", "The gap of a halide in r²SCAN+rVV10 is typically 25 to 35% too narrow, by our tests."], "caution": "Some of these results are doubtful; see the notes after them.", "structure": {"cell": {"a": 6.774, "c": 17.203}, "sites": [["Na", "6c", 0, 0, 0.3241], ["Hf", "3a", 0, 0, 0], ["Cl", "18f", -0.0168, 0.2889, 0.9182]], "relaxed_in": "r²SCAN+rVV10", "starting_structure": "a calculated one, made by putting other elements into a structure from the Materials Project or the Crystallography Open Database and relaxing it with the learned potential PET-OMat"}, "values": {"conductivity_W_per_m_K": null}, "ground_state": {"method": "r²SCAN+rVV10", "program": "dft", "energy_above_hull_meV_per_atom": 8, "magnetic_order": "none"}, "notes_on_the_results": {"notes": ["The conductivity isn't settled, since in displacements as large as thermal motion's at 600 K the cubic forces are 32.5% of the harmonic ones, and we trust force constants of the lattice at rest only up to 30%. The fitted force constants give no imaginary phonon.", "Its phonons' widths are on average 13.5% of their frequencies, where we trust this perturbation theory only up to 8%. Without four-phonon scattering, whose calculated rates are unsure once they are so high, the mean width would be 8.1%. Much of the heat would pass by tunnelling between modes, which this method overestimates in a crystal of weakly bound layers, chains or molecules. The solution itself came to 0.61 W/(m K), as a mean over directions. That and the figures below may be far off, and count as no values. In our tests, crystals that were too anharmonic mostly came out at 0.4 to 0.9 times their measured conductivities, but CuI at 4 times. The force constants were fitted to the forces in 158 randomly displaced supercells, with Born charges found by perturbation theory with r²SCAN.", "By direction, the solution came to 0.76 W/(m K) in the plane of a and b, and 0.30 along c. The lowest isn't settled, since much of it is tunnelling between modes, which this method overestimates across weakly bound layers or chains.", "The heat capacity is 1.61 MJ/(m³ K). In displacements as large as classical thermal motion's, the cubic forces are 33% of the harmonic ones. The strongest bonds set that figure, which says little of a loosely held atom. Over all the modes, most of which carry little heat, the phonons' widths are on average 13.5% of their frequencies, and would be 8.1% without four-phonon scattering. Four-phonon collisions make 31% of the scattering of those that carry the heat.", "Half of the heat is carried by phonons below 34 cm⁻¹, and nine tenths below 144, in a spectrum that reaches 324 and whose widest gap runs from 224 to 264. Half is carried by free paths of over 3.6 nm, in modes that hold 2.1% of the heat capacity. Half is carried by phonons that are faster than 1.5 km/s, and half by those that live longer than 2.6 ps. These medians follow whichever modes still carry the heat, so more scattering can raise them.", "By frequency, in steps of 25 cm⁻¹ from zero, the shares of the heat are 33, 35, 7, 5, 7, 5, 3, 1 and 1%, with 5% above 225. By branch, counted from the lowest at each wavevector, the first 6 carry 23, 24, 20, 5, 3 and 4%, and the other 21 together 21%.", "These are the 8 modes with the largest shares of the heat on this mesh of 1,089 wavevectors, each with its number of equivalent wavevectors, its frequency, speed and lifetime, and their joint share: branch 3 at q = (1/11, 0, 0), ×6, 18 cm⁻¹, 3.3 km/s, 10 ps, 4.8%; branch 2 at q = (1/11, 0, 0), ×6, 11 cm⁻¹, 2.0 km/s, 17 ps, 2.9%; branch 3 at q = (1/11, 0, 1/3), ×6, 21 cm⁻¹, 2.8 km/s, 6.3 ps, 2.2%; branch 1 at q = (1/11, 0, 0), ×6, 7 cm⁻¹, 1.3 km/s, 22 ps, 1.7%; branch 3 at q = (0, 1/11, 1/3), ×6, 22 cm⁻¹, 2.8 km/s, 4.3 ps, 1.5%; branch 1 at q = (1/11, 0, 1/3), ×6, 13 cm⁻¹, 1.9 km/s, 9.2 ps, 1.5%; branch 1 at q = (0, 1/11, 1/3), ×6, 13 cm⁻¹, 1.8 km/s, 9.6 ps, 1.5%; branch 2 at q = (0, 1/11, 1/3), ×6, 14 cm⁻¹, 1.7 km/s, 9.4 ps, 1.3%. The modes nearest Γ also stand for the longer waves that the mesh misses, so their shares, and those of the lowest frequencies, depend on the mesh. The four-phonon rates are sampled at random, so the lifetime and share of a mode that is scattered mostly that way can be far off.", "It would be 34% higher without four-phonon scattering, the same with one isotope of each element, and 1% lower by relaxation times, which treat every collision as resisting the flow. Tunnelling between modes gives 38% of it, or 0.23 W/(m K), which is left out of the shares of the heat above. Our own correction for the longest sound waves, which phono3py's mesh samples poorly, gives 5% of the conductivity. In grains of 100 nm, whose walls scatter every phonon, it is 0.58 W/(m K), or 95% as much. That includes 0.23 W/(m K) of tunnelling, which was calculated again with the walls' scattering added to the modes' widths. Of the heat in those grains, tunnelling aside, half is carried below 35 cm⁻¹ and nine tenths below 152, and the lowest three branches carry 64%. Tunnelling isn't calculated again for the mean values without four-phonon scattering and with one isotope of each element, but is held at 0.23 W/(m K).", "By the fitted force constants, the lowest optical mode at Γ is 43 cm⁻¹, with 60% of its kinetic energy on Cl and 40% on Na; and the lowest mode of the waves that double the cell, at q = (0, 0, 3/2), is 26 cm⁻¹, moving the atoms mostly perpendicular to c, with 46% of its kinetic energy on Cl, 43% on Hf and 11% on Na. Under 40 cm⁻¹ the fit can be off by tens of cm⁻¹, and can hide a weak instability. A mode can be low because its atoms are heavy, so these shares needn't show which atom is held most loosely.", "At 600 K its phonons are strongly damped. Heat then also shifts their frequencies, which is left out, and can change the value by a third or more.", "A separate calculation of its harmonic spectrum, by frozen waves, found no imaginary mode at its own wavevectors.", "The remaining notes are on the crystal's structure and ground state.", "The crystal lies 8 meV per atom above another structure of this formula, one from OQMD in space group P2_1/c."]}, "run_times": {"this_property": ["Drawing of randomly displaced supercells: 1 s on 4 vCPUs (Intel Xeon).", "r²SCAN+rVV10 single point, 112 runs: from 9 s (27 atoms, 4 k-points) to 32 s (36 atoms, 4 k-points) on 4 vCPUs, summing to 32 min.", "r²SCAN+rVV10 single point, 50 runs (45 atoms): from 5 s to 16 s (both of those: 4 k-points) on 16 vCPUs, summing to 6.1 min.", "r²SCAN DFPT permittivity and Born charges with their ground state (9 atoms, 50 k-points, further k-points of its own for the field's response): 9 s on 16 vCPUs (AMD EPYC).", "phono3py and FourPhonon, phonon Boltzmann transport with three-phonon scattering and randomly sampled four-phonon processes, after a fit of force constants to given forces (9 atoms, 1,089 three-phonon q-points): 3.2 min on 16 vCPUs (AMD EPYC).", "Together these used 4.6 vCPU-hours."]}}